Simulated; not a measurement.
{"formula": "FrTaF6", "space_group": "R-3", "property": "refractive index and optical absorption", "method": {"name": "r²SCAN with spin–orbit coupling, by independent particles, with the shift that would give HSE06's gap without the coupling, and without excitons, local fields or phonons", "program": "dft", "known_error": "In our tests it missed 15 measured gaps of compounds of Tl, Pb or Bi by 0.4 eV on average, mostly too low, and eight refractive indices were 4% too high."}, "notes": ["Each transition is smeared by 0.1 eV, which limits how well an onset is placed.", "The onsets share the error of HSE06's gap. We have no test on such crystals, and in our tests on other compounds of early transition metals HSE06 was usually wider than the measured gap, mostly an edge of absorption, by 0.4 to 1.0 eV.", "The remaining notes are on the crystal's structure and ground state.", "Nearly all the compounds of Fr from which the hull is built are copies of like elements' compounds, so a missing competing phase is likelier than usual.", "The gap of a halide in r²SCAN is typically 25 to 35% too narrow, by our tests.", "With spin–orbit coupling a gap in r²SCAN is usually too narrow, so it needn't be nearer the real one than the gap without."], "values": {"refractive_index_at_long_wavelengths": 1.51, "electronic_permittivity": 2.27, "refractive_index_at_589_nm": 1.52, "refractive_index_at_589_nm_by_polarisation": {"across c": 1.51, "along c": 1.53}, "birefringence_at_long_wavelengths": 0.012, "birefringence_at_589_nm": 0.013, "abbe_number": 71, "onset_of_direct_absorption_at_1_per_μm_eV": 8.17, "onset_above_band_gap_eV": 0.08, "onset_of_direct_absorption_at_10_per_μm_eV": 8.21, "direct_absorption_at_589_nm_per_μm": 0, "efficiency_of_an_ideal_solar_cell_0.5_μm_thick_by_direct_absorption_percent": 0.0}, "structure": {"cell": {"a": 7.99, "c": 8.283}, "sites": [["Fr", "3a", 0, 0, 0], ["Ta", "3b", 0, 0, 0.5], ["F", "18f", 0.0471, 0.2127, 0.635]], "relaxed_in": "r²SCAN", "starting_structure": "a guess, made by putting other elements into another crystal's structure, with its cell estimated from like compounds, by learned potentials and a fit to DFT's volumes"}, "ground_state": {"method": "r²SCAN", "program": "dft", "energy_above_hull_meV_per_atom": 0, "magnetic_order": "none"}, "notes_on_the_results": {"notes": ["Every transition is moved up by 1.47 eV, which without the coupling would make the least direct gap 8.67 eV, as in HSE06. The coupling narrows r²SCAN's least direct gap by 0.50 eV, to 6.70 eV, which the shift makes 8.17 eV. It narrows r²SCAN's band gap by 0.50 eV, and the same change turns the 8.59 eV in HSE06 into 8.09 eV.", "Up to 15 eV, the mean ε₂, smoothed by 0.1 eV, has peaks of 0.77 at 8.4 eV, 4.3 at 9.1 eV, 3.1 at 9.6 eV and 3.5 at 13.9 eV.", "Without the coupling, by the same functional and shift, absorption would reach 1 per μm at 8.67 eV, which is 0.08 eV above its band gap of 8.59 eV; the index at 589 nm would be 1.52; the Abbe number would be 73.0; a film's efficiency would be 0.0%.", "HSE06's own gap with the coupling is 7.77 eV, where this spectrum takes 8.09."]}, "run_times": {"this_property": ["r²SCAN single point (8 atoms, 81 k-points): 5 s on 4 vCPUs (Intel Xeon).", "HSE06 single point with band energies (8 atoms, 54 k-points, bands at 6 k-points): 10 s on 16 vCPUs (AMD EPYC).", "r²SCAN+SOC single point with band energies (8 atoms, 81 k-points, with a search for the band edges over many further k-points): 44 s on 16 vCPUs (AMD EPYC).", "r²SCAN+SOC single point with independent-particle optics (8 atoms, 81 k-points, 5,184-point k-mesh for the optics, 80 empty bands): 37 min on 16 vCPUs (Intel Xeon).", "r²SCAN single point with independent-particle optics (8 atoms, 81 k-points, 5,184-point k-mesh for the optics, 40 empty bands): 57 s on 16 vCPUs (AMD EPYC).", "r²SCAN single point with independent-particle optics (8 atoms, 128 k-points, 40 empty bands, k·p interpolation between the k-points): 19 min on 4 vCPUs (Intel Xeon).", "Together these used 12 vCPU-hours."]}}